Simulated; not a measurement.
{"formula": "BiCuPtS3", "space_group": "P2_12_12_1", "property": "point defect", "of": {"defect": "interstitial S"}, "method": {"name": "HSE06 supercell at one k-point, with the atoms held where r²SCAN left them after a search in PBEsol, and corrected for its size", "program": "VASP 6.6.1, with our DFT code for the band gap and the permittivities, and pydefect 0.10.1 for the correction", "known_error": "This sort of defect wasn't checked systematically, but donors' levels deeper than 0.1 eV were 0.3 eV from measured ones on average, and anion vacancies' 0.5 eV."}, "notes": ["Charges from 0 to −2 were calculated, in a supercell of 96 atoms whose images lie 12.6 Å apart. There, at one mean-value k-point, away from Γ, VASP relaxed nine defect structures with PBEsol, and then, with r²SCAN, the best at each charge that the defect held. A relaxation stops, often at its first step in the second functional, once it is predicted to gain under 4 meV more in the first or 8 meV in the second, and that gain is counted. One that runs out of steps may have up to 50 meV left. The size correction (after Kumagai and Oba) uses a static permittivity of 26 to 30 by axis.", "Only its likeliest places were calculated, so a lower one may have been missed. Only the nearest neighbours are listed, so longer bonds may be left out.", "The remaining notes are on the crystal's structure and ground state.", "The ground state's band edges weren't searched for again with spin–orbit coupling, so its gap with that may be too wide. The ground state's two gaps alone don't show whether spin–orbit coupling has inverted the bands.", "r²SCAN puts Cu's and Ag's filled d levels too high, so such a compound's gap is typically 0.6 to 1.1 eV too narrow, and can close.", "With spin–orbit coupling a gap in r²SCAN is usually too narrow, unless the bands are inverted, so it needn't be nearer the real one than the gap without."], "caution": "Some of these results are doubtful; see the notes after them.", "values": {"host_band_gap_eV": 1.28, "stable_charges": [0], "further_charges_may_be_stable": true, "transition_levels": []}, "structure": {"cell": {"a": 4.951, "b": 7.755, "c": 12.642}, "sites": [["Bi", "4a", 0.0901, 0.1191, 0.1307], ["Cu", "4a", 0.0226, 0.119, 0.4389], ["Pt", "4a", 0.0049, 0.6324, 0.7496], ["S", "4a", 0.2342, 0.6357, 0.9127], ["S", "4a", 0.2392, 0.1266, 0.9109], ["S", "4a", 0.2379, 0.3809, 0.704]], "relaxed_in": "r²SCAN", "starting_structure": "a calculated one from the Materials Project"}, "ground_state": {"method": "r²SCAN", "program": "our DFT code", "energy_above_hull_meV_per_atom": 0, "magnetic_order": "none"}, "notes_on_the_results": {"notes": ["VASP then ran HSE06 on two of the defect's structures and on the perfect cell, with the atoms held. Those are the states that were stable in r²SCAN or might become so, and the hybrid hasn't tested any other charge. The valence-band top is the perfect cell's highest level, moved by r²SCAN's step from its k-point to the true top, and the gap of 1.3 eV is HSE06's by our DFT code. These values leave out spin–orbit coupling, which narrows the ground state's gap by 0.21 eV.", "The defect is neutral at every Fermi level, with no level found in the gap. No positive state was found to be stable in the gap. No negative state was found to be stable in the gap (though the crossing (0/−2) lies only 0.19 eV inside the conduction band).", "Counting from the valence-band top, the study from r²SCAN's energies, in the same gap, has no level in the gap.", "At a charge of 0, it has 1 S at 2.05 Å, and one S atom has moved 0.7 Å away from it.", "At a charge of −2, HSE06 leaves a force of 0.9 eV/Å, net of any in the perfect cell, on an atom of a localised state that misses being stable by 0.37 eV, so that state might gain up to some tenths of an eV by relaxing.", "No run was made at a positive charge, since the search stops where PBEsol shows no level of the defect's own for more holes, so such a state isn't ruled out."]}, "run_times": {"this_property": ["Our DFT code, r²SCAN single point (24 atoms, 24 k-points): 28 s on 4 vCPUs (AMD EPYC).", "Our DFT code, HSE06 single point with band energies (24 atoms, 54 k-points, bands at 7 k-points): 7.6 min on 32 vCPUs (AMD EPYC).", "Our DFT code, r²SCAN single point with band energies (24 atoms, 48 k-points, bands at 4 k-points): 53 s on 4 vCPUs (AMD EPYC).", "Our DFT code, r²SCAN DFPT Γ-point phonons, permittivity and Born charges with their ground state (24 atoms, 96 k-points, 288-point k-mesh for the density and further k-points of its own for the field's response): 14 min on 16 vCPUs (AMD EPYC).", "pydefect, finite-size charge corrections, 7 runs: 2 to 3 s each on 4 vCPUs, summing to 17 s.", "Its runs, timed or not, include those on the perfect crystal, and the semilocal search for the defect's structures."]}}